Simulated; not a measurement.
{"formula": "Ir4CuAl5", "space_group": "P4/mmm", "property": "orbital make-up of the electronic states", "method": {"name": "r²SCAN, with Löwdin's projections of the states", "program": "our DFT code", "known_error": "In our tests on 61 crystals, our DFT code and VASP agreed within 0.05 eV on a centre and 1 point on a share nine times in ten, but another choice of orbitals often changes a share by 10 to 60% of itself, and typically moves a centre by 0.1 eV, or by 0.3 for an early metal's d and 0.7 for a metal's p."}, "notes": ["Our DFT code projects the states on free atoms' orbitals, made orthogonal by Löwdin's method, and our own script averages over energy, so counts and shares are approximate.", "A shell's centre is the mean energy of the middle 80% of its filled states, over all its element's atoms, and its marks are the means around their 10% and 90% points. Its count includes its share of the bonds, so a formally empty shell has one too.", "Energies are from the Fermi level, and states are counted down to −12 eV, or −17 for Al 3p. A shell may have gaps between its marks, so its centre is a mean and needn't be a level. Weight in a distant band can pull a mark far out, and the centre too.", "Densities of states are of both spins, and are converged to about 5%, except beside narrow peaks and in dips. Those at the Fermi level are averaged over about 0.1 eV, so beside a steep edge they take in its tail.", "The rest of the states lies in shells that aren't named, such as most elements' outer s, or in no orbital, as between the atoms. Most metals' empty p shells aren't projected on, so their neighbours' counts and shares take in part of that weight.", "These states are calculated without spin–orbit coupling, which would split Ir 5d."], "values": {"filled_shells": {"Ir 5d": {"electrons_per_atom": 8.2, "centre_eV": -4.09, "lower_mark_eV": -6.8, "upper_mark_eV": -2.1}, "Cu 3d": {"electrons_per_atom": 9.7, "centre_eV": -4.3, "lower_mark_eV": -5.5, "upper_mark_eV": -3.2}, "Al 3p": {"electrons_per_atom": 2.2, "centre_eV": -5.46, "lower_mark_eV": -9.4, "upper_mark_eV": -1.9}}, "states_at_the_fermi_level_per_eV_per_atom": 0.19, "mean_states_per_eV_per_atom_in_ranges_from_the_fermi_level": {"−1.5 to 0 eV": 0.19, "−0.3 to 0 eV": 0.14, "0 to 0.3 eV": 0.22, "0 to 1.5 eV": 0.37}, "shares_at_the_fermi_level_percent": {"Ir 5d": 64, "Al 3p": 18, "Cu 3d": 2, "the rest": 16}, "states_at_the_fermi_level_per_eV_per_atom_of_its_element": {"Ir 5d": 0.3, "Cu 3d": 0.047, "Al 3p": 0.067}}, "structure": {"cell": {"a": 2.975, "c": 15.039}, "sites": [["Ir", "2g", 0, 0, 0.1974], ["Ir", "2g", 0, 0, 0.3997], ["Cu", "1a", 0, 0, 0], ["Al", "1d", 0.5, 0.5, 0.5], ["Al", "2h", 0.5, 0.5, 0.097], ["Al", "2h", 0.5, 0.5, 0.2983]], "relaxed_in": "r²SCAN", "starting_structure": "a calculated one from the Alexandria database"}, "ground_state": {"method": "r²SCAN", "program": "our DFT code", "energy_above_hull_meV_per_atom": 29, "magnetic_order": "none"}, "notes_on_the_results": {"notes": ["Within 1.5 eV of the Fermi level the density of states, per eV and atom and averaged over about 0.1 eV, is highest (0.68) at +0.60 eV. It stays above half of that from +0.43 to +0.97 eV. Within 1.5 eV of the Fermi level it is lowest (0.11) at −0.30 eV."]}, "run_times": {"this_property": ["Our DFT code, r²SCAN single point with density of states (10 atoms, 432 k-points, 2,420-point k-mesh for the density of states): 13 s on 16 vCPUs (AMD EPYC)."]}}